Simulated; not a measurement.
{"formula": "K3BiNp2Se6", "space_group": "C2/m", "property": "electric field gradients and quadrupole couplings", "method": {"name": "r²SCAN+rVV10", "program": "dft", "known_error": "In our tests on 74 crystals, none a known magnet or with a U, 83 quadrupole couplings lay typically 10% from the measured ones, but small ones can be far off, and in four salts with nearly degenerate d orbitals Fe's Mössbauer splittings were mostly 1.6 to 3 times too large."}, "notes": ["The gradients are for atoms at rest. Vzz is the tensor's principal value of largest size. A coupling is the size of eQVzz/h, for the isotope's tabulated quadrupole moment Q (Stone, IAEA, INDC(NDS)-0833, 2021, and for Bi arXiv:2503.19488). A site's number counts its element's sites in the structure's order. The gradients are calculated with harder PAW data than usual, which can change the gradients at elements other than Bi by about a tenth.", "Spin–orbit coupling is left out, which can move the gradients at and beside Bi and Np. In our tests it moved some heavy elements' by next to nothing, and Bi's in Bi₂Se₃ by over half.", "The gradients are those of the magnetic state, whose order, uneven filling of the orbitals or slight distortion can give a site a gradient or an asymmetry that the structure's symmetry forbids. Where it makes a site's atoms differ, the largest is given. An NQR line leaves out the hyperfine field of that order, which would split it.", "The remaining notes are on the crystal's structure and ground state.", "A partly filled 5f shell has several states in r²SCAN, and a calculation can end in one that is up to 0.1 eV per atom above the lowest, with another gap and another ranking of the magnetic orders.", "The ground state's moments on neptunium are the spins alone, without the orbital moments that spin–orbit coupling brings. The real moments on neptunium, and their order, may be quite different, or they may vanish.", "r²SCAN puts the filled 5f levels of neptunium too high and the empty ones too low, so the real gap may be much wider than r²SCAN's.", "The ground state's band edges weren't searched for again with spin–orbit coupling, so its gap with that may be too wide. The ground state's two gaps alone don't show whether spin–orbit coupling has inverted the bands.", "With spin–orbit coupling a gap in r²SCAN+rVV10 is usually too narrow, unless the bands are inverted, so it needn't be nearer the real one than the gap without.", "r²SCAN+rVV10 can choose the wrong magnetic order, or give one to a crystal that really has none."], "caution": "The crystal's structure or ground state is in some doubt; see the notes after the results.", "values": {"sites": {"K1": {"Vzz_1e21_V_per_m2": -1.12, "asymmetry": 0.3, "isotope": "39K", "quadrupole_coupling_size_MHz": 1.63, "highest_NQR_line_MHz": 0.825}, "K2": {"Vzz_1e21_V_per_m2": -1.11, "asymmetry": 0.16, "isotope": "39K", "quadrupole_coupling_size_MHz": 1.61, "highest_NQR_line_MHz": 0.81}, "Bi": {"Vzz_1e21_V_per_m2": -8.67, "asymmetry": 0.36, "Vzz_axis": "at 60° to its shortest bond (to Se)", "isotope": "209Bi", "quadrupole_coupling_size_MHz": 88.4, "highest_NQR_line_MHz": 14.6}, "Np": {"Vzz_1e21_V_per_m2": null}, "Se1": {"Vzz_1e21_V_per_m2": 13.7, "asymmetry": 0.05}, "Se2": {"Vzz_1e21_V_per_m2": 14.0, "asymmetry": 0.1}}}, "structure": {"cell": {"a": 7.474, "b": 12.863, "c": 7.944, "beta": 108.02}, "sites": [["K", "2a", 0, 0, 0], ["K", "4g", 0, 0.3354, 0], ["Bi", "2d", 0, 0.5, 0.5], ["Np", "4h", 0, 0.168, 0.5], ["Se", "4i", 0.2374, 0, 0.7127], ["Se", "8j", 0.2389, 0.3329, 0.7141]], "relaxed_in": "r²SCAN+rVV10", "starting_structure": "a calculated one from the Alexandria database"}, "ground_state": {"method": "r²SCAN+rVV10", "program": "dft", "energy_above_hull_meV_per_atom": 0, "magnetic_order": "antiferromagnetic", "kind_of_order_is_decided_in_this_method": false}, "notes_on_the_results": {"notes": ["In 10²¹ V/m², Vzz comes out as +8.95 (asymmetry 0.68) at Np. That isn't given as a value, since the f shell may be partly filled, and this calculation can't be relied on for which of its orbitals are filled.", "By Löwdin's projections, Bi's p orbital along the axis of Vzz holds 0.77 electrons, and the two across it 0.72 each on average. These counts move charge from anions to cations, so they compare only between sites with like neighbours, and to about 0.03 electron. In our tests an imbalance of under 0.2 electron followed the gradient poorly.", "The remaining notes are on the crystal's structure and ground state.", "Its orders lie further apart than couplings of spins could put them, mostly by their fillings of the 5f orbitals, so the order is in doubt."]}, "run_times": {"this_property": ["r²SCAN+rVV10 single point with electric field gradients, with its SCF unconverged (24 atoms, 60 k-points, spin-polarised, 800 eV cutoff): 30 min on 16 vCPUs (Intel Xeon).", "r²SCAN+rVV10 single point with electric field gradients (24 atoms, 60 k-points, spin-polarised, 800 eV cutoff): 41 min on 32 vCPUs (Intel Xeon).", "r²SCAN+rVV10 single point (24 atoms, 60 k-points, spin-polarised): 11 min on 16 vCPUs (Intel Xeon).", "Together these used 33 vCPU-hours."]}}